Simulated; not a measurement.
{"formula": "Sr8Cu3In4N5", "space_group": "Immm", "property": "vacancy", "of": {"defect": "Sr vacancy", "site": ["Sr", "8l", 0, 0.352, 0.2109], "charge": 0}, "method": {"name": "r²SCAN supercell, relaxed in a fixed cell", "program": "dft", "known_error": "In 25 pure metals the vacancy's energy was 0.3 eV from the measured one on average and up to 1.1 eV off; no alloy or metallic compound was checked, and of magnetic compounds only two oxides, whose O vacancies were 0.3 and 0.9 eV too high."}, "notes": ["It is in a supercell of 60 atoms that repeats every 11.5 Å.", "In the compound the chemical potential of Sr is at most its element's, and wherever it is lower, the vacancy costs less by as much.", "An element's sites are numbered in the order in which the structure lists them."], "structure": {"cell": {"a": 3.819, "b": 12.393, "c": 18.948}, "sites": [["Sr", "8l", 0, 0.3482, 0.4019], ["Sr", "8l", 0, 0.352, 0.2109], ["Cu", "2a", 0, 0, 0], ["Cu", "4i", 0, 0, 0.1924], ["In", "4g", 0, 0.35, 0], ["In", "4i", 0, 0, 0.4177], ["N", "2b", 0, 0.5, 0.5], ["N", "8l", 0, 0.1506, 0.1944]], "relaxed_in": "r²SCAN", "starting_structure": "a measured one from the Crystallography Open Database"}, "values": {"formation_energy_with_its_atom_put_in_its_element_eV": 2.7, "the_same_with_no_atom_moved_eV": 4.03, "element_as": "fcc Sr (space group Fm-3m, ferromagnetic in r²SCAN, unlike the real metal; the moments lower that metal by about 8 meV per Sr atom)", "change_of_net_moment_muB": 0.0}, "ground_state": {"method": "r²SCAN", "program": "dft", "energy_above_hull_meV_per_atom": 0, "magnetic_order": "none"}, "notes_on_the_results": {"notes": ["Of the sites that DFT relaxed, the cheapest is Sr2. The energy with no atom moved is rough, since it adds the gain by relaxing as found on the relaxation's coarser k-points.", "Relaxing moves the nearest atoms: 3 N by 0.28 Å outwards on average.", "The final run's finer k-points raised the vacancy's energy by 0.11 eV, which is included. The vacancy is set against the supercell relaxed without it, which lies 0.03 eV above the undistorted crystal. A learned potential (PET-OMat) gave DFT its first guesses, and found no other low minimum by pushing the atoms around this vacancy. From the undistorted crystal, DFT reached the same energy. Also relaxed: Sr1, 0.44 eV higher (its largest move is Sr's 0.36 Å). That comparison is only on the relaxation's coarser k-points."]}, "run_times": {"this_property": ["The learned potential PET-OMat, relaxations of a supercell with a vacancy (59 atoms, 2 defect positions): 56 s on 16 vCPUs (AMD EPYC).", "r²SCAN relaxation in a fixed cell, 5 runs (16 k-points): from 58 s (59 atoms, 11 steps) to 76 s (59 atoms, 7 steps) on 16 vCPUs (AMD EPYC), summing to 5.4 min.", "r²SCAN single point, 13 runs: from 31 s (59 atoms, 16 k-points) to 3.0 min (60 atoms, 5×5×5 k-mesh) on 16 vCPUs, summing to 18 min.", "r²SCAN single point (20 atoms, 48 k-points): 19 s on 4 vCPUs (AMD EPYC).", "Together these used 6.5 vCPU-hours.", "Its runs, timed or not, include those on the perfect crystal, but not any shared ones behind its element's energy."]}}